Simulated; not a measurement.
{"formula": "Cs3VBr6", "space_group": "R-3c", "property": "magnetic ground state among collinear orders", "method": {"name": "r²SCAN+U+rVV10 (U = 1 eV on V)", "program": "dft", "known_error": "On oxides and halides with a U in our tests, it told rightly whether a magnet has a net moment or is an antiferromagnet in 158 of 184, missed measured ordered moments by 0.3 μB on average, and gave an order to 10 of 11 that really have none. Its competing phases and elements may have used any of our builds. Put on one zero, their energies agreed within 0.13 meV per atom in nine of ten, but about one magnetic run in fifty ended in another state."}, "notes": ["The moments are spins alone, and a site's is that within a sphere whose radius is about 0.4 of its atom's shortest bond.", "In our tests on five chlorides and bromides, the gap in r²SCAN with a U was up to 1.5 eV too narrow."], "caution": "Some of these results are doubtful; see the notes after them.", "values": {"magnetic_order": "ferromagnetic", "kind_of_order_is_decided_in_this_method": false, "net_moment_μB_per_formula_unit": 2.0, "magnetisation_T": 0.058, "site_moments_μB": {"V": 1.86}}, "structure": {"cell": {"a": 13.136, "c": 16.149}, "sites": [["Cs", "18e", 0.356, 0, 0.25], ["V", "6b", 0, 0, 0], ["Br", "36f", 0.0137, 0.1653, 0.4068]], "relaxed_in": "r²SCAN+U+rVV10 (U = 1 eV on V)", "starting_structure": "a calculated one from the Alexandria database"}, "ground_state": {"method": "r²SCAN+U+rVV10", "program": "dft", "energy_above_hull_meV_per_atom": 40}, "notes_on_the_results": {"notes": ["The magnetic order is undecided, since the lowest states are too close to rank with confidence. One of them has opposed spins and no net moment, and the values are for another. The spins lie 8.0 Å or more apart and hardly couple, so they would be paramagnetic at all but the lowest temperatures.", "This is the lowest state found from six collinear starts. An order that turns over less often, as with two layers up and two down, or unevenly, as with one spin in four, lies closer to parallel spins, at 0.0 meV per V with the full k-points, but isn't counted as the best other state.", "The electrons with a U may settle in several states, and this is the lowest that a search found in this cell."]}}